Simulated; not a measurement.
{"formula": "Y4MgAu", "space_group": "F-43m", "property": "electric field gradients and quadrupole couplings", "method": {"name": "r²SCAN", "program": "dft", "known_error": "These runs use the DFT code's usual PAW data, as the ground state did."}, "notes": ["The gradients are for atoms at rest. Vzz is the tensor's principal value of largest size. A coupling is the size of eQVzz/h, for the isotope's tabulated quadrupole moment Q (Stone, IAEA, INDC(NDS)-0833, 2021). A site's number counts its element's sites in the structure's order.", "Spin–orbit coupling is left out, which can move the gradients at and beside Au. In our tests it moved some heavy elements' by next to nothing, and Bi's in Bi₂Se₃ by over half.", "The gradients are those of the magnetic state, whose order, uneven filling of the orbitals or slight distortion can give a site a gradient or an asymmetry that the structure's symmetry forbids. Where it makes a site's atoms differ, the largest is given. An NQR line leaves out the hyperfine field of that order, which would split it."], "caution": "Some of these results are doubtful; see the notes after them.", "structure": {"cell": {"a": 14.021}, "sites": [["Y", "16e", 0.1026, 0.1026, 0.1026], ["Y", "24f", 0.3157, 0, 0], ["Y", "24g", 0.5611, 0.25, 0.25], ["Mg", "16e", 0.3294, 0.3294, 0.3294], ["Au", "16e", 0.894, 0.894, 0.894]], "relaxed_in": "r²SCAN", "starting_structure": "a calculated one from the Alexandria database"}, "values": {"sites": {"Y1": {"Vzz_1e21_V_per_m2": 1.03, "asymmetry": 0.0}, "Y2": {"Vzz_1e21_V_per_m2": 0.78, "asymmetry": 0.76}, "Y3": {"Vzz_1e21_V_per_m2": -6.82, "asymmetry": 0.27}, "Mg": {"Vzz_1e21_V_per_m2": 0.19, "asymmetry": 0.0, "isotope": "25Mg", "quadrupole_coupling_size_MHz": 0.928, "highest_NQR_line_MHz": 0.278}, "Au": {"Vzz_1e21_V_per_m2": 47.2, "asymmetry": 0.0, "Vzz_axis": "along ⟨111⟩", "isotope": "197Au", "quadrupole_coupling_size_MHz": 625, "highest_NQR_line_MHz": 312}}}, "ground_state": {"method": "r²SCAN", "program": "dft", "energy_above_hull_meV_per_atom": 11, "magnetic_order": "ferromagnetic", "kind_of_order_is_decided_in_this_method": false}, "notes_on_the_results": {"notes": ["Among the atoms of Au, Vzz lies along 4 different directions.", "By Löwdin's projections in the DFT code, Au's d orbitals hold 9.51 electrons, and dxy + dx²−y² − (dxz + dyz)/2 − dz² is 0.00, with z along the axis of Vzz. These counts move charge from anions to cations, so they compare only between sites with like neighbours, and to about 0.03 electron. A positive imbalance makes Vzz more positive, but uneven p orbitals, which aren't counted, often outweigh it.", "The gradient at Au is less sure than the known error says. Those of linear gold(I) were 11 to 38% too small, and those of square-planar gold(III) up to 1.9 mm/s off, most of all where the measured one is near zero.", "At Y1, Y2, Y3 and Mg, a coarser mesh of k-points may change the gradient by up to a quarter, or by 0.04 × 10²¹ V/m² where it is small.", "The remaining notes are on the crystal's structure and ground state.", "The magnetic order is undecided, since the lowest states are too close to rank with confidence. DFT often gives a metal weak moments that the real one lacks, so this one's may not be real."]}, "run_times": {"this_property": ["r²SCAN single point with electric field gradients (24 atoms, 7×7×7 k-mesh, spin-polarised): 18 min on 4 vCPUs (Intel Xeon).", "r²SCAN single point with electric field gradients on a coarser k-mesh as a check (24 atoms, 5×5×5 k-mesh, spin-polarised): 8.7 min on 4 vCPUs (Intel Xeon).", "r²SCAN single point (24 atoms, 5×5×5 k-mesh, spin-polarised): 3.2 min on 16 vCPUs (Intel Xeon).", "Together these used 2.6 vCPU-hours."]}}